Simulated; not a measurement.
{"material": "amorphous SiO₂/largely crystalline HfO₂ with an oxide layer of 75% U and 25% Al", "family": "dipole layers between amorphous silica and largely crystalline hafnia", "design": {"dopant": "U", "codopant": "Al", "share": 25}, "added_cations_1e14_per_cm2": {"Al": 1.81, "U": 5.44}, "method": "Learned potentials made this structure. NEP89 quenched the two films, and PET-MAD relaxed them, and then, with every mass set to 25 u, melted the middle of the stack at 5000 K, held it at 3200 K for 4.5 ps, cooled it to 1400 K in 9 ps and then to 100 K, and relaxed it. r²SCAN at 500 eV (PAW, Γ point, dipole correction) then relaxed it for up to 12 steps, towards 0.12 eV/Å. Atoms tagged 0 stayed where the potentials put them, and those tagged 2 moved as one body. The undoped stacks' and crystalline oxides' values were calculated beforehand in the DFT code, with the same PAW files. A threshold shift is the vacuum step of a blank, which is the same stack with a layer of HfO₂, less this stack's.", "check_against_measurements": "This method missed its check: for six elements, differences between mean shifts were 0.32 V off, where 0.25 was allowed and predicting no change gives 0.44. That supports a large change's direction, and not its size. The other quantities are unchecked. Measured with Al alone, in other stacks: +40 mV for each 10¹⁴/cm² (Suarez-Segovia et al., IEEE Electron Device Letters), and +0.12 V for 0.56 nm of its oxide (Zheng et al., IEEE Transactions on Electron Devices, 2022). No measured shift was compared for U.", "limits": "There is no silicon channel, gate metal or fixed charge, and the layer was put at the interface by hand. The potentials have no explicit long-range electrostatics. PET-MAD's energies favour large dipoles more than r²SCAN's do, so it probably exaggerates differences between layers. The slab's free faces can set its gap. The melt's height is fixed by an assumed volume for each oxide, which the added thickness mostly repeats.", "note": "This is one small glass. Its step scatters from glass to glass by 0.6 to 1.2 V, depending on the layer, so only the mean of many is a prediction. A state's shares are as the DFT code divides it among the atoms, and another division would give other shares.", "zero_of_the_shifts": "The blank only adds HfO₂ to HfO₂, which should shift nothing, yet its vacuum step lies 0.26 ± 0.05 V from that of the stack with no layer, for an unknown cause. So the zero of these shifts is unsure by about that much, and those from the blank were mostly more negative than the measured ones. This layer's mean shift is negative from the blank and positive from the stack with no layer, so the calculation doesn't show which way it moves a threshold.", "threshold_shift_of_all_cells_V": {"mean": -0.113, "standard_error": 0.063, "cells": 118, "mean_from_the_stack_with_no_layer": 0.161}, "r2SCAN": {"vacuum_step_hafnia_less_silica_eV": -1.05, "slab_gap_eV": 1.31, "highest_filled_state_shares": {"Si": 0.0, "O": 0.94, "Hf": 0.06, "U": 0.0, "Al": 0.0}, "lowest_empty_state_shares": {"Si": 0.0, "O": 0.13, "Hf": 0.0, "U": 0.87, "Al": 0.0}, "threshold_shift_V": -0.815, "largest_force_left_eV_per_angstrom": 0.069, "dopants": {"Al": {"effective_coordination_number": 4.19, "oxygen_bond_angstrom": 1.785, "share_of_its_oxygens_on_Si": 0.38, "share_of_its_oxygens_on_Hf": 0.25}, "U": {"effective_coordination_number": 4.8, "oxygen_bond_angstrom": 2.025, "share_of_its_oxygens_on_Si": 0.27, "share_of_its_oxygens_on_Hf": 0.42}}, "Si_O_Si_bridges": 41, "oxygens_on_one_Si": 14, "O_O_bonds": 0}, "structure_from_the_learned_potentials": {"cell_angstrom": [10.5, 10.5, 30.0], "elements": "Si O O O O Si O Si O O O O O O O O Si O O O O Si Si O Si Si Si Si O O O O O O O O O Si O O O Si Si O O O Si O Si Si Si Si O O Si O O O O O O O Si Si O O Si Si O Si O O O O O O O Hf O O O O O O Hf Hf Hf Hf Hf Hf Hf O O Hf Hf Hf Hf Hf Hf Hf Hf Hf Hf O O O O O Hf O O O Hf O O Hf O O O O O O O O O O O O O Hf O O Hf O O O O O Hf O O O O O O U O O O O O O O O U O Al U O O O O O O U O O U O Al O O U", "tags": "00000110011001011111111110001000100000011011111001110100100101001111111022111212111212111222212111111221221221112122111222122212221122221112211211111111111111111111111111111", "positions_angstrom": [[9.438, 1.567, 7.302], [3.667, 6.087, 7.462], [10.252, 8.343, 5.682], [7.912, 2.169, 7.455], [0.241, 3.894, 8.583], [10.476, 6.569, 11.811], [9.981, 7.898, 15.477], [0.986, 3.529, 7.21], [6.335, 0.138, 7.217], [1.122, 0.1, 15.394], [3.866, 2.144, 11.198], [3.45, 8.221, 8.985], [4.907, 9.695, 5.325], [1.323, 2.073, 10.787], [9.073, 8.654, 8.181], [7.005, 0.261, 16.756], [0.941, 1.348, 14.34], [5.987, 0.532, 11.2], [10.481, 5.168, 10.974], [9.139, 3.012, 17.491], [2.461, 1.56, 17.497], [6.401, 6.909, 10.598], [6.665, 9.644, 17.89], [0.064, 9.111, 13.044], [9.812, 4.781, 9.553], [6.342, 1.71, 7.572], [2.511, 9.424, 8.395], [1.383, 8.343, 5.885], [7.108, 5.641, 11.246], [2.467, 2.821, 7.332], [5.47, 8.047, 7.265], [5.261, 2.635, 6.756], [1.501, 6.554, 12.461], [9.355, 0.16, 6.522], [1.267, 4.969, 6.536], [10.402, 2.577, 6.446], [9.43, 6.233, 8.922], [3.481, 10.419, 5.737], [10.253, 1.352, 8.696], [1.78, 10.308, 9.511], [5.415, 6.483, 9.386], [2.72, 5.62, 6.215], [6.586, 0.19, 12.674], [8.487, 3.894, 9.885], [5.679, 1.857, 9.053], [3.779, 5.717, 13.689], [2.437, 2.423, 11.941], [7.583, 8.795, 5.936], [6.082, 9.27, 6.401], [5.389, 1.927, 10.64], [2.226, 5.312, 13.354], [9.077, 7.695, 9.484], [2.229, 6.995, 5.451], [10.059, 0.123, 10.931], [9.071, 9.065, 6.592], [2.196, 9.582, 5.166], [6.637, 1.532, 13.509], [1.453, 8.596, 7.491], [3.56, 4.339, 5.549], [7.569, 7.889, 10.069], [3.37, 10.364, 7.377], [10.15, 7.782, 10.726], [4.518, 7.212, 8.274], [3.714, 2.834, 6.235], [7.337, 8.182, 14.506], [10.122, 1.112, 13.388], [9.675, 10.338, 12.473], [7.552, 4.093, 11.201], [9.391, 6.602, 13.011], [0.617, 0.863, 9.975], [6.201, 3.229, 11.142], [3.457, 1.497, 5.306], [0.326, 9.778, 22.807], [3.83, 2.004, 23.015], [10.305, 5.908, 17.496], [5.829, 8.409, 17.382], [3.627, 3.513, 18.989], [7.328, 0.532, 24.396], [5.426, 8.695, 21.213], [7.324, 9.777, 22.809], [2.071, 4.497, 17.125], [5.502, 5.953, 21.38], [1.857, 3.145, 21.251], [5.576, 6.938, 24.827], [7.21, 5.359, 20.796], [3.828, 0.53, 24.394], [9.104, 7.273, 18.646], [7.33, 9.237, 20.578], [0.409, 4.639, 20.713], [2.077, 8.369, 23.292], [9.077, 3.122, 23.311], [9.075, 4.496, 24.781], [2.078, 1.682, 24.831], [1.549, 10.054, 17.548], [5.577, 8.368, 23.291], [0.136, 9.834, 20.535], [5.763, 6.469, 17.876], [2.13, 2.019, 19.636], [3.507, 3.169, 16.785], [3.657, 6.58, 20.858], [3.765, 9.845, 20.514], [7.326, 5.788, 24.406], [3.826, 5.789, 24.405], [5.359, 2.382, 17.362], [9.076, 6.937, 24.827], [5.575, 9.743, 24.758], [9.159, 8.439, 21.142], [2.075, 4.496, 24.78], [5.578, 3.12, 23.312], [0.514, 3.362, 19.143], [0.39, 0.805, 18.935], [4.921, 5.127, 16.619], [0.326, 5.788, 24.404], [7.221, 7.208, 19.734], [3.825, 4.528, 22.826], [0.328, 0.532, 24.395], [8.911, 0.418, 20.548], [8.63, 2.089, 15.153], [6.0, 10.249, 19.283], [0.326, 4.53, 22.825], [5.576, 4.496, 24.78], [7.327, 4.53, 22.825], [2.48, 8.322, 21.148], [0.327, 2.006, 23.016], [9.08, 9.741, 24.76], [2.076, 6.938, 24.825], [0.805, 2.725, 15.242], [3.827, 7.252, 23.01], [0.326, 7.251, 23.008], [9.077, 8.367, 23.292], [5.974, 3.285, 21.214], [9.102, 3.323, 21.077], [2.079, 3.12, 23.311], [9.078, 1.68, 24.833], [7.326, 7.251, 23.009], [7.329, 2.006, 23.017], [0.229, 8.705, 18.808], [8.087, 10.062, 12.517], [9.306, 2.144, 19.456], [5.58, 1.681, 24.834], [2.078, 9.743, 24.76], [6.489, 4.695, 19.015], [9.043, 4.883, 15.241], [3.822, 9.777, 22.807], [2.78, 8.656, 13.666], [0.28, 4.376, 16.41], [8.119, 9.183, 18.54], [7.352, 2.053, 18.909], [1.902, 8.369, 16.459], [1.942, 5.75, 20.532], [8.325, 3.753, 12.557], [5.536, 9.706, 13.409], [9.299, 5.821, 20.101], [4.502, 7.763, 15.426], [4.949, 7.752, 13.708], [1.91, 0.354, 20.862], [5.082, 4.694, 14.869], [1.174, 8.317, 14.62], [1.313, 5.46, 14.699], [4.249, 6.833, 19.051], [2.164, 1.482, 13.253], [5.471, 7.587, 11.758], [6.62, 3.604, 15.083], [7.829, 6.656, 17.09], [5.447, 2.763, 19.436], [3.937, 3.333, 14.929], [3.054, 9.698, 18.674], [8.226, 6.624, 14.852], [2.23, 3.958, 12.454], [7.672, 2.843, 13.826], [4.102, 1.365, 20.231], [6.245, 5.937, 14.196], [7.375, 2.275, 16.587]]}, "structure_after_r2SCAN": {"cell_angstrom": [10.5, 10.5, 30.0], "elements": "Si O O O O Si O Si O O O O O O O O Si O O O O Si Si O Si Si Si Si O O O O O O O O O Si O O O Si Si O O O Si O Si Si Si Si O O Si O O O O O O O Si Si O O Si Si O Si O O O O O O O Hf O O O O O O Hf Hf Hf Hf Hf Hf Hf O O Hf Hf Hf Hf Hf Hf Hf Hf Hf Hf O O O O O Hf O O O Hf O O Hf O O O O O O O O O O O O O Hf O O Hf O O O O O Hf O O O O O O U O O O O O O O O U O Al U O O O O O O U O O U O Al O O U", "tags": "00000110011001011111111110001000100000011011111001110100100101001111111022111212111212111222212111111221221221112122111222122212221122221112211211111111111111111111111111111", "positions_angstrom": [[9.438, 1.567, 7.302], [3.667, 6.087, 7.462], [10.252, 8.343, 5.682], [7.912, 2.169, 7.455], [0.241, 3.894, 8.583], [10.614, 6.567, 11.764], [10.136, 7.871, 15.494], [0.986, 3.529, 7.21], [6.335, 0.138, 7.217], [1.346, 0.046, 15.333], [3.937, 2.11, 11.128], [3.45, 8.221, 8.985], [4.907, 9.695, 5.325], [1.372, 2.083, 10.773], [9.073, 8.654, 8.181], [7.419, 0.289, 16.727], [1.17, 1.309, 14.299], [6.096, 0.526, 11.208], [10.54, 5.163, 10.951], [9.59, 2.824, 17.38], [2.766, 1.525, 17.428], [6.434, 6.935, 10.588], [7.06, 9.654, 17.838], [0.195, 9.142, 13.066], [9.828, 4.788, 9.546], [6.342, 1.71, 7.572], [2.511, 9.424, 8.395], [1.383, 8.343, 5.885], [7.119, 5.658, 11.249], [2.467, 2.821, 7.332], [5.47, 8.047, 7.265], [5.261, 2.635, 6.756], [1.668, 6.548, 12.349], [9.355, 0.16, 6.522], [1.267, 4.969, 6.536], [10.402, 2.577, 6.446], [9.43, 6.233, 8.922], [3.481, 10.419, 5.737], [10.253, 1.352, 8.696], [1.786, 10.312, 9.509], [5.436, 6.507, 9.393], [2.72, 5.62, 6.215], [6.688, 0.248, 12.696], [8.505, 3.91, 9.878], [5.716, 1.838, 9.055], [3.968, 5.716, 13.634], [2.536, 2.412, 11.88], [7.583, 8.795, 5.936], [6.082, 9.27, 6.401], [5.469, 1.909, 10.634], [2.421, 5.332, 13.251], [9.116, 7.702, 9.483], [2.229, 6.995, 5.451], [10.097, 0.143, 10.943], [9.071, 9.065, 6.592], [2.196, 9.582, 5.166], [6.648, 1.627, 13.471], [1.453, 8.596, 7.491], [3.56, 4.339, 5.549], [7.623, 7.903, 10.099], [3.37, 10.364, 7.377], [10.216, 7.78, 10.71], [4.518, 7.212, 8.274], [3.714, 2.834, 6.235], [7.511, 8.161, 14.502], [10.33, 1.139, 13.377], [9.798, 10.374, 12.501], [7.578, 4.115, 11.191], [9.624, 6.603, 13.056], [0.64, 0.879, 9.964], [6.244, 3.232, 11.134], [3.457, 1.497, 5.306], [0.698, 9.721, 22.759], [4.202, 1.947, 22.967], [10.618, 5.869, 17.463], [6.186, 8.432, 17.342], [3.95, 3.467, 18.947], [7.701, 0.475, 24.348], [5.799, 8.655, 21.156], [7.696, 9.721, 22.76], [2.342, 4.481, 17.055], [5.86, 5.874, 21.316], [2.219, 3.086, 21.197], [5.948, 6.882, 24.778], [7.563, 5.29, 20.746], [4.2, 0.473, 24.346], [9.476, 7.234, 18.629], [7.694, 9.188, 20.536], [0.764, 4.572, 20.673], [2.449, 8.312, 23.243], [9.45, 3.065, 23.263], [9.447, 4.439, 24.732], [2.45, 1.625, 24.783], [1.884, 10.024, 17.5], [5.949, 8.312, 23.243], [0.534, 9.734, 20.514], [6.047, 6.496, 17.864], [2.477, 1.947, 19.613], [3.799, 3.132, 16.757], [3.996, 6.505, 20.853], [4.113, 9.769, 20.486], [7.698, 5.731, 24.358], [4.198, 5.732, 24.357], [5.669, 2.337, 17.329], [9.448, 6.88, 24.778], [5.948, 9.686, 24.71], [9.52, 8.36, 21.066], [2.447, 4.439, 24.732], [5.95, 3.064, 23.264], [0.854, 3.279, 19.109], [0.772, 0.709, 18.923], [5.157, 5.142, 16.627], [0.698, 5.731, 24.356], [7.562, 7.133, 19.655], [4.197, 4.472, 22.778], [0.7, 0.475, 24.346], [9.298, 0.344, 20.514], [8.763, 2.03, 15.025], [6.424, 10.279, 19.24], [0.698, 4.473, 22.776], [5.949, 4.44, 24.732], [7.699, 4.473, 22.777], [2.826, 8.261, 21.1], [0.699, 1.95, 22.968], [9.452, 9.684, 24.711], [2.448, 6.881, 24.776], [1.094, 2.69, 15.2], [4.199, 7.195, 22.961], [0.698, 7.194, 22.96], [9.449, 8.31, 23.243], [6.362, 3.21, 21.151], [9.462, 3.248, 21.028], [2.451, 3.064, 23.263], [9.45, 1.624, 24.785], [7.699, 7.194, 22.96], [7.701, 1.949, 22.969], [0.592, 8.625, 18.775], [8.206, 10.154, 12.626], [9.682, 2.046, 19.447], [5.952, 1.624, 24.785], [2.45, 9.686, 24.711], [6.771, 4.627, 18.948], [9.313, 4.815, 15.268], [4.194, 9.72, 22.758], [2.968, 8.567, 13.665], [0.579, 4.369, 16.318], [8.489, 9.123, 18.481], [7.74, 2.061, 18.814], [2.129, 8.333, 16.365], [2.302, 5.674, 20.46], [8.386, 3.792, 12.534], [5.685, 9.742, 13.472], [9.652, 5.755, 20.055], [4.731, 7.709, 15.446], [5.136, 7.779, 13.715], [2.29, 0.298, 20.857], [5.268, 4.736, 14.874], [1.325, 8.238, 14.573], [1.522, 5.508, 14.615], [4.584, 6.886, 19.064], [2.364, 1.455, 13.195], [5.548, 7.667, 11.747], [6.845, 3.634, 15.14], [8.107, 6.593, 17.021], [5.77, 2.704, 19.4], [4.182, 3.346, 14.904], [3.385, 9.696, 18.629], [8.421, 6.601, 14.862], [2.377, 3.954, 12.4], [7.749, 2.869, 13.794], [4.472, 1.31, 20.206], [6.443, 5.938, 14.189], [7.743, 2.345, 16.602]]}, "run_times": ["melt and quench of 2 cells with the learned potential PET-MAD, 64 runs (173 atoms): 2,999 to 6,741 s each on 4 vCPUs (AMD EPYC, Intel Xeon).", "r²SCAN relaxation, 126 runs (173 atoms): 633 to 6,068 s each on 16 vCPUs (AMD EPYC, Intel Xeon).", "HSE06 single point, 4 runs (173 atoms): 687 to 966 s each on 16 vCPUs (AMD EPYC, Intel Xeon)."]}